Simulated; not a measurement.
{"material": "amorphous SiO₂/largely crystalline HfO₂ with an oxide layer of Ba", "family": "dipole layers between amorphous silica and largely crystalline hafnia", "design": {"dopant": "Ba", "codopant": null, "share": 50}, "added_cations_1e14_per_cm2": {"Ba": 7.26}, "method": "Learned potentials made this structure. NEP89 quenched the two films, and PET-MAD relaxed them, and then, with every mass set to 25 u, melted the middle of the stack at 5000 K, held it at 3200 K for 4.5 ps, cooled it to 1400 K in 9 ps and then to 100 K, and relaxed it. r²SCAN at 500 eV (PAW, Γ point, dipole correction) then relaxed it for up to 12 steps, towards 0.12 eV/Å. Atoms tagged 0 stayed where the potentials put them, and those tagged 2 moved as one body. The undoped stacks' and crystalline oxides' values were calculated beforehand in the DFT code, with the same PAW files. A threshold shift is the vacuum step of a blank, which is the same stack with a layer of HfO₂, less this stack's.", "check_against_measurements": "This method missed its check: for six elements, differences between mean shifts were 0.32 V off, where 0.25 was allowed and predicting no change gives 0.44. That supports a large change's direction, and not its size. The other quantities are unchecked. No measured shift was compared for Ba.", "limits": "There is no silicon channel, gate metal or fixed charge, and the layer was put at the interface by hand. The potentials have no explicit long-range electrostatics. PET-MAD's energies favour large dipoles more than r²SCAN's do, so it probably exaggerates differences between layers. The slab's free faces can set its gap. The melt's height is fixed by an assumed volume for each oxide, which the added thickness mostly repeats.", "note": "This is one small glass. Its step scatters from glass to glass by 0.6 to 1.2 V, depending on the layer, so only the mean of many is a prediction. A state's shares are as the DFT code divides it among the atoms, and another division would give other shares.", "zero_of_the_shifts": "The blank only adds HfO₂ to HfO₂, which should shift nothing, yet its vacuum step lies 0.26 ± 0.05 V from that of the stack with no layer, for an unknown cause. So the zero of these shifts is unsure by about that much, and those from the blank were mostly more negative than the measured ones.", "threshold_shift_of_all_cells_V": {"mean": -1.329, "standard_error": 0.079, "cells": 126, "mean_from_the_stack_with_no_layer": -1.066}, "r2SCAN": {"vacuum_step_hafnia_less_silica_eV": 0.694, "slab_gap_eV": 2.914, "highest_filled_state_shares": {"O": 0.95, "Si": 0.01, "Hf": 0.04, "Ba": 0.01}, "lowest_empty_state_shares": {"O": 0.61, "Si": 0.37, "Hf": 0.0, "Ba": 0.02}, "threshold_shift_V": -1.66, "largest_force_left_eV_per_angstrom": 0.081, "dopants": {"Ba": {"effective_coordination_number": 5.13, "oxygen_bond_angstrom": 2.648, "share_of_its_oxygens_on_Si": 0.64, "share_of_its_oxygens_on_Hf": 0.5}}, "Si_O_Si_bridges": 41, "oxygens_on_one_Si": 14, "O_O_bonds": 0}, "HSE06_on_that_structure": {"vacuum_step_hafnia_less_silica_eV": 0.614, "slab_gap_eV": 3.86}, "structure_from_the_learned_potentials": {"cell_angstrom": [10.5, 10.5, 30.0], "elements": "O Si Si Si O O O Si O O O O O O O Si O O Si Si O O Si O O Si O O Si O Si O Si O Si O O O Si O O O O O Si Si O O O Si O O O O Si O O Si O O O O O Si O Si O Si Si Si O O O O Hf O O O Hf Hf O Hf O Hf Hf O O Hf O O O O Hf O O O O Hf Hf O O O Hf O O Hf O O O O Hf O Hf Hf O O Hf Hf Hf O O O O O O O O O Hf O O Hf Hf Hf Hf O O O O Hf O O O O Ba O O O Ba Ba O O Ba Ba O Ba O Ba O Ba", "tags": "0001010110010101001110110111000101111000000100001001010101111010110001011212121111122222121211121222222211212221121212112122121111212212112221111111111111111111", "positions_angstrom": [[7.743, 0.365, 5.717], [9.655, 6.299, 8.336], [7.18, 1.645, 6.592], [8.791, 6.615, 11.356], [1.966, 5.513, 5.919], [2.438, 3.325, 9.827], [10.245, 7.582, 7.551], [2.217, 9.527, 10.467], [5.482, 4.162, 12.653], [6.762, 8.245, 5.523], [7.498, 1.3, 8.17], [7.31, 1.518, 12.344], [8.402, 5.485, 7.685], [3.272, 5.676, 11.86], [0.429, 5.288, 8.257], [7.523, 0.012, 11.898], [3.124, 0.401, 6.944], [3.268, 7.054, 7.681], [10.302, 9.019, 12.35], [3.948, 4.501, 12.917], [7.128, 7.284, 14.056], [9.973, 4.476, 5.966], [6.576, 7.892, 12.713], [8.712, 9.23, 18.22], [5.882, 6.712, 7.51], [2.551, 4.737, 15.497], [7.258, 10.287, 10.276], [5.062, 7.366, 12.444], [1.796, 0.036, 7.813], [5.55, 1.588, 6.393], [4.544, 6.226, 8.268], [2.55, 0.61, 10.803], [3.195, 3.532, 8.36], [9.349, 6.725, 9.832], [0.381, 9.521, 15.418], [0.406, 2.261, 11.118], [1.063, 4.992, 14.993], [1.057, 1.199, 8.708], [6.973, 10.341, 8.719], [4.412, 6.795, 5.383], [4.245, 4.676, 7.886], [9.366, 8.758, 5.531], [4.045, 2.17, 8.469], [4.698, 6.488, 9.856], [7.913, 9.271, 6.112], [8.308, 4.665, 6.288], [7.144, 5.593, 5.484], [2.264, 9.379, 8.859], [3.177, 5.374, 16.887], [2.872, 6.86, 6.104], [5.365, 10.351, 8.361], [0.755, 9.221, 11.07], [7.734, 9.245, 7.76], [3.176, 8.355, 11.058], [6.051, 6.814, 5.898], [8.726, 5.095, 11.804], [7.751, 3.126, 6.262], [4.034, 6.996, 11.273], [0.933, 8.193, 16.094], [9.014, 9.947, 12.187], [0.556, 9.311, 13.741], [1.903, 3.441, 7.348], [7.403, 7.429, 11.375], [0.908, 4.65, 6.825], [9.874, 7.416, 12.328], [8.124, 9.874, 16.815], [0.64, 10.018, 6.842], [0.274, 8.526, 6.351], [4.538, 0.976, 7.511], [1.577, 1.866, 10.153], [1.712, 7.989, 5.713], [3.732, 5.209, 14.41], [3.511, 0.435, 20.729], [2.169, 5.846, 22.796], [7.444, 2.388, 20.188], [10.142, 2.35, 22.589], [4.837, 1.644, 16.283], [2.17, 9.346, 22.798], [4.498, 2.272, 20.473], [5.069, 5.809, 20.44], [6.203, 9.442, 19.148], [9.788, 5.605, 20.535], [0.889, 0.583, 20.969], [3.636, 9.345, 24.196], [6.3, 0.602, 23.094], [7.415, 2.353, 22.796], [4.887, 5.851, 22.612], [6.3, 7.6, 23.094], [4.078, 4.374, 19.442], [4.93, 0.599, 24.568], [3.846, 9.973, 18.326], [7.746, 4.102, 24.613], [10.105, 9.248, 20.402], [6.006, 3.833, 21.014], [0.827, 4.209, 20.904], [7.412, 9.351, 22.799], [2.732, 3.167, 15.958], [3.635, 2.344, 24.196], [8.892, 2.35, 24.177], [10.184, 7.6, 24.543], [7.744, 0.603, 24.612], [10.141, 5.849, 22.589], [3.634, 5.845, 24.194], [4.887, 9.35, 22.613], [0.722, 7.584, 20.931], [2.154, 0.477, 19.176], [2.487, 7.594, 24.612], [6.661, 5.837, 19.272], [2.488, 4.095, 24.612], [4.931, 7.596, 24.569], [1.056, 0.595, 23.077], [9.721, 5.505, 18.574], [10.362, 2.382, 20.451], [1.055, 4.095, 23.074], [3.261, 2.144, 18.789], [2.487, 0.595, 24.617], [5.594, 0.372, 17.594], [8.892, 5.849, 24.176], [4.166, 3.479, 17.512], [2.939, 3.26, 12.901], [10.186, 4.097, 24.545], [8.314, 3.06, 18.523], [10.183, 0.6, 24.544], [4.931, 4.099, 24.57], [6.118, 7.672, 20.998], [4.888, 2.352, 22.613], [6.071, 0.925, 21.01], [5.776, 2.086, 18.85], [4.701, 9.19, 20.403], [3.869, 7.415, 19.898], [2.17, 2.344, 22.798], [7.78, 4.803, 17.678], [1.055, 7.596, 23.074], [8.891, 9.349, 24.176], [7.39, 7.802, 19.003], [7.414, 5.85, 22.797], [8.856, 0.99, 20.419], [8.815, 7.597, 20.358], [7.745, 7.6, 24.611], [6.3, 4.101, 23.095], [10.14, 9.35, 22.589], [6.563, 9.318, 16.549], [8.779, 3.876, 20.85], [0.723, 1.892, 18.759], [0.806, 4.484, 12.08], [7.621, 6.843, 17.2], [7.702, 0.939, 16.892], [5.886, 4.33, 16.907], [3.015, 1.148, 14.272], [9.438, 6.632, 15.175], [1.052, 0.44, 15.723], [6.479, 9.528, 12.679], [5.379, 6.945, 15.87], [6.792, 2.75, 14.827], [0.914, 9.411, 18.952], [7.055, 3.451, 10.81], [9.212, 9.576, 15.621], [10.376, 2.629, 16.573], [8.501, 4.317, 15.898], [1.738, 7.066, 18.317]]}, "structure_after_r2SCAN": {"cell_angstrom": [10.5, 10.5, 30.0], "elements": "O Si Si Si O O O Si O O O O O O O Si O O Si Si O O Si O O Si O O Si O Si O Si O Si O O O Si O O O O O Si Si O O O Si O O O O Si O O Si O O O O O Si O Si O Si Si Si O O O O Hf O O O Hf Hf O Hf O Hf Hf O O Hf O O O O Hf O O O O Hf Hf O O O Hf O O Hf O O O O Hf O Hf Hf O O Hf Hf Hf O O O O O O O O O Hf O O Hf Hf Hf Hf O O O O Hf O O O O Ba O O O Ba Ba O O Ba Ba O Ba O Ba O Ba", "tags": "0001010110010101001110110111000101111000000100001001010101111010110001011212121111122222121211121222222211212221121212112122121111212212112221111111111111111111", "positions_angstrom": [[7.743, 0.365, 5.717], [9.655, 6.299, 8.336], [7.18, 1.645, 6.592], [8.739, 6.62, 11.328], [1.966, 5.513, 5.919], [2.434, 3.32, 9.813], [10.245, 7.582, 7.551], [2.168, 9.527, 10.464], [5.446, 4.145, 12.399], [6.762, 8.245, 5.523], [7.498, 1.3, 8.17], [7.261, 1.502, 12.325], [8.402, 5.485, 7.685], [3.21, 5.658, 11.776], [0.429, 5.288, 8.257], [7.48, -0.005, 11.897], [3.124, 0.401, 6.944], [3.268, 7.054, 7.681], [10.265, 9.024, 12.3], [3.928, 4.44, 12.763], [7.127, 7.237, 13.963], [9.973, 4.476, 5.966], [6.533, 7.864, 12.655], [8.681, 9.275, 18.055], [5.882, 6.712, 7.51], [2.553, 4.72, 15.344], [7.246, 10.284, 10.266], [5.006, 7.353, 12.426], [1.796, 0.036, 7.813], [5.55, 1.588, 6.393], [4.544, 6.226, 8.268], [2.514, 0.608, 10.801], [3.195, 3.532, 8.36], [9.334, 6.736, 9.814], [0.378, 9.53, 15.32], [0.369, 2.281, 11.086], [1.098, 5.011, 14.763], [1.057, 1.199, 8.708], [6.973, 10.341, 8.719], [4.412, 6.795, 5.383], [4.245, 4.676, 7.886], [9.366, 8.758, 5.531], [4.045, 2.17, 8.469], [4.681, 6.526, 9.839], [7.913, 9.271, 6.112], [8.308, 4.665, 6.288], [7.144, 5.593, 5.484], [2.264, 9.379, 8.859], [3.161, 5.4, 16.71], [2.872, 6.86, 6.104], [5.365, 10.351, 8.361], [0.676, 9.236, 10.986], [7.734, 9.245, 7.76], [3.103, 8.341, 11.059], [6.051, 6.814, 5.898], [8.685, 5.095, 11.751], [7.751, 3.126, 6.262], [3.981, 6.99, 11.255], [0.943, 8.207, 15.987], [8.968, 9.945, 12.188], [0.585, 9.321, 13.641], [1.903, 3.441, 7.348], [7.346, 7.427, 11.297], [0.908, 4.65, 6.825], [9.823, 7.427, 12.284], [8.098, 9.895, 16.646], [0.64, 10.018, 6.842], [0.274, 8.526, 6.351], [4.538, 0.976, 7.511], [1.561, 1.875, 10.158], [1.712, 7.989, 5.713], [3.79, 5.107, 14.275], [3.493, 0.446, 20.571], [2.148, 5.871, 22.635], [7.424, 2.421, 20.024], [10.121, 2.376, 22.428], [4.815, 1.672, 16.137], [2.149, 9.372, 22.638], [4.48, 2.281, 20.337], [5.067, 5.84, 20.287], [6.186, 9.48, 18.983], [9.767, 5.617, 20.381], [0.877, 0.606, 20.8], [3.614, 9.37, 24.035], [6.279, 0.628, 22.933], [7.394, 2.379, 22.636], [4.866, 5.877, 22.451], [6.279, 7.625, 22.934], [4.062, 4.451, 19.254], [4.909, 0.624, 24.408], [3.831, 10.026, 18.146], [7.725, 4.128, 24.452], [10.121, 9.256, 20.251], [5.979, 3.868, 20.848], [0.805, 4.234, 20.731], [7.391, 9.377, 22.638], [2.669, 3.164, 15.851], [3.614, 2.37, 24.035], [8.871, 2.376, 24.016], [10.163, 7.626, 24.383], [7.723, 0.628, 24.451], [10.12, 5.875, 22.428], [3.613, 5.871, 24.033], [4.866, 9.376, 22.452], [0.718, 7.601, 20.767], [2.137, 0.5, 19.013], [2.466, 7.62, 24.451], [6.647, 5.875, 19.101], [2.466, 4.121, 24.451], [4.91, 7.622, 24.408], [1.034, 0.621, 22.916], [9.719, 5.513, 18.413], [10.353, 2.398, 20.297], [1.034, 4.121, 22.913], [3.226, 2.198, 18.67], [2.466, 0.62, 24.456], [5.583, 0.399, 17.449], [8.871, 5.875, 24.016], [4.152, 3.501, 17.389], [2.925, 3.198, 12.75], [10.165, 4.122, 24.384], [8.28, 3.087, 18.349], [10.162, 0.625, 24.384], [4.91, 4.124, 24.409], [6.114, 7.702, 20.828], [4.867, 2.378, 22.452], [6.047, 0.948, 20.84], [5.738, 2.117, 18.682], [4.695, 9.225, 20.258], [3.864, 7.456, 19.743], [2.149, 2.369, 22.637], [7.771, 4.84, 17.535], [1.034, 7.622, 22.913], [8.87, 9.375, 24.016], [7.38, 7.841, 18.859], [7.393, 5.876, 22.636], [8.832, 1.033, 20.246], [8.812, 7.622, 20.186], [7.724, 7.625, 24.45], [6.279, 4.126, 22.934], [10.119, 9.375, 22.428], [6.538, 9.346, 16.372], [8.755, 3.901, 20.68], [0.692, 1.9, 18.595], [0.761, 4.507, 12.105], [7.635, 6.879, 17.05], [7.698, 0.967, 16.708], [5.87, 4.37, 16.767], [3.024, 1.13, 14.243], [9.453, 6.656, 15.108], [1.039, 0.45, 15.631], [6.422, 9.5, 12.631], [5.357, 6.93, 15.794], [6.754, 2.807, 14.729], [0.915, 9.424, 18.792], [7.104, 3.387, 10.73], [9.207, 9.577, 15.468], [10.303, 2.615, 16.447], [8.484, 4.357, 15.75], [1.738, 7.051, 18.219]]}, "run_times": ["melt and quench of 2 cells with the learned potential PET-MAD, 64 runs (160 atoms): 2,282 to 7,462 s each on 4 vCPUs (AMD EPYC, Intel Xeon).", "r²SCAN relaxation, 126 runs (160 atoms): 100 to 864 s each on 16 vCPUs (AMD EPYC, Intel Xeon).", "HSE06 single point, 4 runs (160 atoms): 441 to 710 s each on 16 vCPUs (AMD EPYC, Intel Xeon)."]}